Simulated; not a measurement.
{"material": "amorphous SiO₂/largely crystalline HfO₂ with an oxide layer of 50% Be and 50% Ga", "family": "dipole layers between amorphous silica and largely crystalline hafnia", "design": {"dopant": "Be", "codopant": "Ga", "share": 50}, "added_cations_1e14_per_cm2": {"Be": 3.63, "Ga": 3.63}, "method": "Learned potentials made this structure. NEP89 quenched the two films, and PET-MAD relaxed them, and then, with every mass set to 25 u, melted the middle of the stack at 5000 K, held it at 3200 K for 4.5 ps, cooled it to 1400 K in 9 ps and then to 100 K, and relaxed it. r²SCAN at 500 eV (PAW, Γ point, dipole correction) then relaxed it for up to 12 steps, towards 0.12 eV/Å. Atoms tagged 0 stayed where the potentials put them, and those tagged 2 moved as one body. The undoped stacks' and crystalline oxides' values were calculated beforehand in the DFT code, with the same PAW files. A threshold shift is the vacuum step of a blank, which is the same stack with a layer of HfO₂, less this stack's.", "check_against_measurements": "This method missed its check: for six elements, differences between mean shifts were 0.32 V off, where 0.25 was allowed and predicting no change gives 0.44. That supports a large change's direction, and not its size. The other quantities are unchecked. No measured shift was compared for Be. No measured shift was compared for Ga.", "limits": "There is no silicon channel, gate metal or fixed charge, and the layer was put at the interface by hand. The potentials have no explicit long-range electrostatics. PET-MAD's energies favour large dipoles more than r²SCAN's do, so it probably exaggerates differences between layers. The slab's free faces can set its gap. The melt's height is fixed by an assumed volume for each oxide, which the added thickness mostly repeats.", "note": "This is one small glass. Its step scatters from glass to glass by 0.6 to 1.2 V, depending on the layer, so only the mean of many is a prediction. A state's shares are as the DFT code divides it among the atoms, and another division would give other shares.", "zero_of_the_shifts": "The blank only adds HfO₂ to HfO₂, which should shift nothing, yet its vacuum step lies 0.26 ± 0.05 V from that of the stack with no layer, for an unknown cause. So the zero of these shifts is unsure by about that much, and those from the blank were mostly more negative than the measured ones.", "threshold_shift_of_all_cells_V": {"mean": 0.03, "standard_error": 0.076, "cells": 126, "mean_from_the_stack_with_no_layer": 0.293}, "r2SCAN": {"vacuum_step_hafnia_less_silica_eV": -1.967, "slab_gap_eV": 3.987, "highest_filled_state_shares": {"Si": 0.01, "O": 0.94, "Hf": 0.04, "Ga": 0.0, "Be": 0.01}, "lowest_empty_state_shares": {"Si": 0.0, "O": 0.39, "Hf": 0.61, "Ga": 0.0, "Be": 0.0}, "threshold_shift_V": 0.273, "largest_force_left_eV_per_angstrom": 0.382, "dopants": {"Be": {"effective_coordination_number": 3.69, "oxygen_bond_angstrom": 1.602, "share_of_its_oxygens_on_Si": 0.36, "share_of_its_oxygens_on_Hf": 0.71}, "Ga": {"effective_coordination_number": 4.67, "oxygen_bond_angstrom": 1.919, "share_of_its_oxygens_on_Si": 0.47, "share_of_its_oxygens_on_Hf": 0.53}}, "Si_O_Si_bridges": 39, "oxygens_on_one_Si": 17, "O_O_bonds": 0}, "structure_from_the_learned_potentials": {"cell_angstrom": [10.5, 10.5, 28.0], "elements": "Si O O O O O Si O O O O O Si Si O Si O O O Si O O O Si O Si Si Si O O Si Si O Si Si Si O O O Si Si O Si O O Si O O O O O Si O Si O O O O Si O Si O Si O O O O O O O O O O O O O O O Hf Hf O O O O O Hf Hf Hf Hf O O O O O O O Hf O Hf Hf O Hf O Hf Hf O O O O O Hf O O O O O O Hf O O O Hf O O Hf Hf O Hf O O Hf O Hf Hf O Hf O O O O O O Hf Hf Ga O Be Be Ga O O O O O Ga Be Be O O Ga O O", "tags": "110111110011111110000100100001110110001000001000001010101010001011100111111222121221212111212211212222212221112112122112121111122212212211122211111111111111111111", "positions_angstrom": [[1.116, 10.172, 13.543], [1.433, 3.255, 11.628], [5.498, 1.942, 7.741], [5.43, 7.389, 11.7], [8.566, 1.852, 12.542], [3.54, 7.735, 9.969], [2.453, 6.73, 9.359], [1.263, 3.906, 17.49], [8.62, 5.064, 6.641], [3.021, 6.167, 7.947], [0.701, 1.07, 12.746], [7.804, 3.473, 10.491], [4.925, 8.345, 10.517], [7.59, 2.22, 11.414], [4.744, 5.458, 13.395], [8.11, 6.147, 13.57], [7.888, 5.397, 12.107], [2.45, 4.68, 5.738], [6.457, 4.384, 7.97], [3.416, 8.642, 6.202], [3.221, 0.674, 7.381], [8.126, 5.78, 9.291], [1.993, 8.897, 6.998], [6.089, 3.212, 6.918], [6.789, 7.014, 13.896], [8.752, 9.887, 7.263], [2.376, 6.126, 6.432], [6.188, 8.374, 7.753], [5.011, 3.895, 5.915], [3.931, 1.57, 9.869], [1.106, 4.759, 11.296], [4.658, 0.937, 11.2], [9.232, 0.253, 5.964], [8.49, 4.979, 10.654], [4.634, 4.617, 14.794], [0.744, 7.982, 7.524], [3.233, 3.182, 7.734], [9.786, 8.64, 7.436], [1.075, 7.555, 9.059], [7.53, 5.58, 7.757], [8.826, 3.444, 6.542], [0.48, 1.343, 7.581], [0.002, 1.269, 6.021], [3.533, 9.895, 5.172], [2.153, 5.471, 10.3], [3.462, 3.5, 6.134], [7.404, 2.807, 6.071], [4.726, 8.61, 7.135], [8.807, 0.345, 8.582], [3.287, 2.171, 5.227], [4.378, 8.011, 14.07], [3.953, 1.818, 8.282], [0.991, 8.851, 12.663], [2.821, 0.724, 5.774], [5.725, 5.214, 15.835], [9.991, 2.781, 5.614], [4.009, 1.34, 12.577], [9.069, 2.975, 8.084], [5.308, 6.981, 13.259], [6.768, 6.92, 7.335], [9.789, 1.638, 8.641], [0.836, 6.633, 6.594], [9.64, 9.886, 16.054], [7.237, 9.408, 7.089], [6.258, 1.441, 11.144], [10.296, 1.758, 10.146], [9.268, 7.203, 13.346], [3.229, 7.18, 5.521], [1.272, 0.677, 5.26], [10.092, 4.957, 10.748], [10.049, 0.638, 17.059], [6.062, 8.438, 9.359], [0.931, 6.499, 17.607], [9.21, 5.447, 19.178], [8.936, 2.029, 19.029], [10.038, 5.44, 22.779], [1.981, 5.446, 22.818], [7.549, 3.697, 21.01], [2.426, 2.148, 17.566], [0.833, 0.19, 22.399], [6.168, 5.572, 18.603], [10.076, 3.689, 20.822], [1.982, 8.939, 22.819], [2.19, 0.188, 18.057], [4.783, 5.452, 22.76], [0.268, 0.186, 18.904], [3.414, 8.944, 21.284], [10.171, 3.678, 18.701], [2.657, 5.442, 17.324], [3.579, 8.819, 19.075], [4.784, 1.951, 22.762], [2.14, 8.6, 16.605], [10.075, 7.191, 20.822], [4.824, 7.196, 20.802], [1.039, 6.636, 15.019], [6.684, 3.26, 17.574], [8.666, 5.447, 21.306], [4.301, 0.338, 16.273], [8.666, 1.947, 21.306], [0.834, 7.192, 22.401], [7.551, 7.199, 21.011], [6.074, 0.2, 22.394], [4.783, 8.949, 22.758], [3.912, 8.781, 15.805], [0.835, 3.691, 22.401], [2.295, 0.192, 21.001], [4.823, 3.695, 20.806], [2.195, 2.104, 15.585], [0.019, 3.602, 14.458], [5.513, 8.782, 17.094], [6.076, 3.698, 22.393], [9.038, 3.91, 16.974], [6.2, 8.881, 19.323], [7.223, 5.449, 22.823], [4.061, 1.88, 19.048], [2.298, 3.695, 21.004], [10.038, 8.948, 22.778], [3.71, 1.396, 14.622], [8.582, 2.221, 15.221], [1.985, 1.941, 22.818], [7.996, 7.172, 17.467], [6.076, 7.199, 22.391], [3.621, 5.473, 19.152], [3.812, 3.682, 17.315], [5.047, 7.308, 18.67], [7.386, 5.279, 16.917], [6.676, 0.62, 18.092], [3.415, 1.944, 21.287], [7.226, 1.951, 22.828], [7.548, 0.201, 21.012], [5.139, 3.785, 18.733], [7.223, 8.95, 22.824], [3.414, 5.446, 21.286], [4.9, 10.453, 18.555], [2.295, 7.194, 20.999], [8.666, 8.95, 21.305], [8.906, 9.171, 19.051], [1.021, 2.094, 19.114], [3.951, 6.929, 16.957], [4.822, 0.197, 20.805], [10.043, 1.941, 22.775], [10.074, 0.188, 20.819], [9.875, 7.368, 18.582], [8.031, 1.752, 17.164], [9.853, 1.864, 13.911], [3.022, 4.899, 15.247], [0.962, 7.572, 16.32], [0.701, 1.965, 11.352], [1.353, 4.849, 14.436], [10.268, 10.353, 14.597], [2.529, 10.171, 14.306], [10.123, 8.436, 16.524], [8.033, 10.029, 16.246], [4.682, 9.841, 11.04], [0.534, 7.268, 13.352], [9.169, 3.79, 15.333], [2.206, 9.08, 18.153], [8.32, 5.132, 14.869], [0.902, 8.78, 18.996], [7.379, 9.053, 17.799], [4.831, 3.048, 14.597], [1.261, 5.626, 12.703]]}, "structure_after_r2SCAN": {"cell_angstrom": [10.5, 10.5, 28.0], "elements": "Si O O O O O Si O O O O O Si Si O Si O O O Si O O O Si O Si Si Si O O Si Si O Si Si Si O O O Si Si O Si O O Si O O O O O Si O Si O O O O Si O Si O Si O O O O O O O O O O O O O O O Hf Hf O O O O O Hf Hf Hf Hf O O O O O O O Hf O Hf Hf O Hf O Hf Hf O O O O O Hf O O O O O O Hf O O O Hf O O Hf Hf O Hf O O Hf O Hf Hf O Hf O O O O O O Hf Hf Ga O Be Be Ga O O O O O Ga Be Be O O Ga O O", "tags": "110111110011111110000100100001110110001000001000001010101010001011100111111222121221212111212211212222212221112112122112121111122212212211122211111111111111111111", "positions_angstrom": [[1.06, 10.28, 13.491], [1.487, 3.304, 11.573], [5.498, 1.942, 7.741], [5.408, 7.495, 11.613], [8.476, 1.642, 12.422], [3.53, 7.87, 9.861], [2.471, 6.779, 9.351], [1.041, 4.196, 17.034], [8.62, 5.064, 6.641], [3.021, 6.167, 7.947], [0.686, 1.11, 12.619], [7.88, 3.604, 10.629], [4.906, 8.45, 10.452], [7.601, 2.237, 11.32], [4.929, 5.625, 13.288], [8.099, 6.435, 13.507], [7.948, 5.718, 12.026], [2.45, 4.68, 5.738], [6.457, 4.384, 7.97], [3.416, 8.642, 6.202], [3.221, 0.674, 7.381], [8.168, 5.818, 9.255], [1.993, 8.897, 6.998], [6.089, 3.212, 6.918], [6.819, 7.387, 13.78], [8.752, 9.887, 7.263], [2.376, 6.126, 6.432], [6.188, 8.374, 7.753], [5.011, 3.895, 5.915], [3.857, 1.606, 9.858], [1.154, 4.828, 11.334], [4.698, 1.019, 11.12], [9.232, 0.253, 5.964], [8.556, 5.121, 10.66], [4.657, 4.869, 14.695], [0.744, 7.982, 7.524], [3.233, 3.182, 7.734], [9.786, 8.64, 7.436], [1.063, 7.549, 9.056], [7.53, 5.58, 7.757], [8.826, 3.444, 6.542], [0.48, 1.343, 7.581], [0.002, 1.269, 6.021], [3.533, 9.895, 5.172], [2.228, 5.603, 10.412], [3.462, 3.5, 6.134], [7.404, 2.807, 6.071], [4.726, 8.61, 7.135], [8.807, 0.345, 8.582], [3.287, 2.171, 5.227], [4.303, 8.179, 13.96], [3.953, 1.818, 8.282], [1.11, 8.822, 12.867], [2.821, 0.724, 5.774], [5.635, 5.519, 15.802], [9.991, 2.781, 5.614], [4.133, 1.494, 12.515], [9.069, 2.975, 8.084], [5.326, 7.197, 13.188], [6.768, 6.92, 7.335], [9.789, 1.638, 8.641], [0.836, 6.633, 6.594], [9.362, 10.058, 15.85], [7.237, 9.408, 7.089], [6.257, 1.544, 10.922], [10.287, 1.819, 10.134], [9.366, 7.386, 13.464], [3.229, 7.18, 5.521], [1.272, 0.677, 5.26], [10.158, 5.061, 10.746], [9.688, 0.872, 16.822], [6.079, 8.536, 9.342], [0.715, 6.792, 17.67], [8.852, 5.768, 18.862], [8.796, 2.378, 18.796], [9.751, 5.835, 22.515], [1.694, 5.84, 22.555], [7.262, 4.092, 20.747], [2.248, 2.471, 17.273], [0.546, 0.585, 22.135], [5.934, 5.971, 18.456], [9.789, 4.084, 20.558], [1.695, 9.334, 22.555], [1.819, 0.552, 17.676], [4.496, 5.846, 22.496], [-0.014, 0.608, 18.655], [3.127, 9.339, 21.02], [10.015, 4.06, 18.422], [2.416, 5.82, 16.93], [3.299, 9.246, 18.808], [4.497, 2.346, 22.498], [1.889, 8.829, 16.425], [9.788, 7.586, 20.559], [4.537, 7.591, 20.538], [1.018, 6.564, 15.214], [6.508, 3.614, 17.529], [8.379, 5.842, 21.043], [3.989, 0.859, 16.237], [8.379, 2.342, 21.042], [0.547, 7.587, 22.137], [7.264, 7.594, 20.747], [5.787, 0.594, 22.13], [4.496, 9.344, 22.494], [3.647, 9.075, 15.576], [0.548, 4.086, 22.137], [2.008, 0.586, 20.737], [4.536, 4.09, 20.542], [2.08, 2.702, 15.114], [-0.268, 3.663, 14.218], [5.22, 9.213, 16.843], [5.789, 4.093, 22.13], [8.864, 4.101, 16.747], [5.927, 9.238, 19.073], [6.936, 5.844, 22.559], [3.766, 2.253, 18.799], [2.011, 4.09, 20.74], [9.752, 9.343, 22.514], [3.662, 1.752, 14.439], [8.251, 2.437, 14.995], [1.698, 2.336, 22.554], [7.734, 7.538, 17.276], [5.789, 7.594, 22.127], [3.35, 5.872, 18.875], [3.578, 4.053, 17.078], [4.776, 7.67, 18.425], [7.292, 5.596, 16.868], [6.487, 0.928, 17.819], [3.128, 2.339, 21.023], [6.939, 2.346, 22.565], [7.26, 0.596, 20.748], [4.874, 4.222, 18.506], [6.936, 9.345, 22.56], [3.127, 5.841, 21.022], [4.674, 10.838, 18.307], [2.008, 7.589, 20.735], [8.378, 9.345, 21.041], [8.615, 9.553, 18.817], [0.861, 2.506, 18.826], [3.781, 7.254, 16.675], [4.535, 0.592, 20.541], [9.756, 2.336, 22.511], [9.787, 0.583, 20.556], [9.6, 7.744, 18.4], [7.803, 2.117, 16.957], [9.661, 1.91, 13.805], [3.054, 5.195, 14.967], [0.74, 7.754, 16.279], [0.727, 2.022, 11.303], [1.373, 4.486, 14.454], [10.154, 10.546, 14.47], [2.466, 10.468, 14.275], [9.904, 8.635, 16.351], [7.763, 10.152, 15.906], [4.666, 9.928, 11.028], [0.632, 7.199, 13.519], [8.908, 3.973, 15.077], [1.914, 9.456, 17.918], [8.143, 5.358, 14.755], [0.615, 9.208, 18.785], [7.103, 9.398, 17.539], [4.889, 3.285, 14.552], [1.251, 5.564, 12.813]]}, "run_times": ["melt and quench of 2 cells with the learned potential PET-MAD, 64 runs (162 atoms): 2,162 to 5,181 s each on 4 vCPUs (AMD EPYC, Intel Xeon).", "r²SCAN relaxation, 127 runs (162 atoms): 99 to 544 s each on 16 vCPUs (AMD EPYC, Intel Xeon).", "HSE06 single point, 4 runs (162 atoms): 390 to 727 s each on 16 vCPUs (AMD EPYC, Intel Xeon)."]}